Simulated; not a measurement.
{"formula": "C14H12CdO8S", "space_group": "P2/c", "property": "relaxed structure and formation energy", "method": {"name": "r²SCAN+rVV10", "program": "dft", "known_error": "On molecular and organic crystals with hydrogen in our tests, none with a Hubbard U, it put 14 formation energies 0.1 eV per atom below their measured enthalpies, and made volumes 5% too small, on average. Its competing phases and elements may have used any of our builds. Put on one zero, their energies agreed within 0.13 meV per atom in nine of ten, but about one magnetic run in fifty ended in another state."}, "notes": ["The hull is built from a list of measured and predicted phases of these elements, in the same method. Most of those were relaxed by a learned potential and then loosely by DFT, which in a few left the potential's cell as it was.", "The formation energy leaves out zero-point energy, which matters with so much hydrogen.", "An organic compound can lie far above the hull and still keep, since its bonds change only over high barriers.", "The groups are judged by their atoms' distances, and leave out bonds to metals.", "A label such as H1 counts that element's sites, in the structure's order.", "Our list of phases has no other structure of this formula, so none was compared.", "The gap in r²SCAN+rVV10 is typically 20 to 30% too narrow, by our tests."], "structure": {"cell": {"a": 12.957, "b": 5.191, "c": 12.046, "beta": 116.84}, "sites": [["Cd", "2e", 0, 0.0338, 0.25], ["H", "4g", 0.0828, 0.2565, 0.5983], ["H", "4g", 0.1151, 0.4078, 0.7263], ["H", "4g", 0.1329, 0.3171, 0.1008], ["H", "4g", 0.2808, 0.0048, 0.2373], ["H", "4g", 0.3386, 0.48, 0.9123], ["H", "4g", 0.486, 0.1703, 0.0474], ["C", "4g", 0.1451, 0.3767, 0.423], ["C", "4g", 0.2115, 0.2888, 0.0917], ["C", "4g", 0.2287, 0.4241, 0.0013], ["C", "4g", 0.2933, 0.1118, 0.1671], ["C", "4g", 0.3264, 0.3768, 0.9835], ["C", "4g", 0.3913, 0.0716, 0.1499], ["C", "4g", 0.4086, 0.2015, 0.0587], ["O", "4g", 0.0863, 0.2446, 0.682], ["O", "4g", 0.0778, 0.2643, 0.4567], ["O", "4g", 0.1447, 0.3223, 0.3194], ["O", "4g", 0.4539, 0.2813, 0.8216], ["S", "2f", 0.5, 0.8574, 0.25]], "relaxed_in": "r²SCAN+rVV10", "before_relaxation": {"source": "a measured one from the Crystallography Open Database", "space_group": "P2/c", "cell": {"a": 13.293, "b": 5.274, "c": 12.156, "beta": 116.14}, "sites": [["Cd", "2e", 0, 0.0645, 0.25], ["H", "4g", 0.049, 0.2211, 0.6006], ["H", "4g", 0.0724, 0.3725, 0.7034], ["H", "4g", 0.1588, 0.3467, 0.1121], ["H", "4g", 0.2937, 0.0647, 0.2377], ["H", "4g", 0.3327, 0.4582, 0.9172], ["H", "4g", 0.4693, 0.182, 0.0449], ["C", "4g", 0.1491, 0.3776, 0.4243], ["C", "4g", 0.2214, 0.3143, 0.099], ["C", "4g", 0.2335, 0.4362, 0.0047], ["C", "4g", 0.3016, 0.1452, 0.1738], ["C", "4g", 0.3258, 0.382, 0.9825], ["C", "4g", 0.3945, 0.0965, 0.1526], ["C", "4g", 0.4067, 0.2149, 0.0579], ["O", "4g", 0.0756, 0.2236, 0.6783], ["O", "4g", 0.0866, 0.2592, 0.4593], ["O", "4g", 0.1414, 0.3426, 0.3173], ["O", "4g", 0.4566, 0.2484, 0.8222], ["S", "2f", 0.5, 0.8878, 0.25]]}}, "values": {"formation_energy_eV_per_atom": -0.495, "energy_above_hull_meV_per_atom": 198, "cohesive_energy_eV_per_atom": 5.03, "band_gap_eV": 3.63, "gap_is_direct": true, "least_direct_gap_eV": 3.63, "density_g_per_cm3": 2.08, "volume_Å3_per_atom": 10.04, "magnetic_order": "none", "covalent_groups_of_non_metals_per_formula_unit": {"H2O": 2, "C14H8O6S": 1}, "dimensions_of_bonding": 1, "is_polar": false, "nearest_neighbours_Å": {"H–O": 0.98, "H–C": 1.08, "C–O": 1.26, "C–C": 1.38, "O–S": 1.44, "Cd–O": 2.2}, "neighbours": {"Cd": "6 O (2 at 2.20, 2 at 2.25 and 2 at 2.53 Å)", "H1 and H2": "1 O at 0.98 to 0.99 Å, facing 1 O at 1.68 to 1.73 Å (O–H···O 167 to 178°)", "H3, H4, H5 and H6": "1 C at 1.08 Å", "C1": "2 O at 1.26 and 1.28 Å (121° apart) and 1 C at 1.49 Å", "C2, C4, C5 and C7": "1 H at 1.08 Å and 2 C at 1.38 to 1.40 Å (C–C–C 119 to 120°)", "C3": "3 C (2 at 1.40 and 1 at 1.49 Å)", "C6": "2 C at 1.39 Å (122° apart) and 1 S at 1.77 Å", "O1": "2 H at 0.98 and 0.99 Å (109° apart) and 1 Cd at 2.20 Å", "O2": "1 C at 1.26 Å and 1 Cd at 2.53 Å (C–O–Cd 86°)", "O3": "1 C at 1.28 Å and 1 Cd at 2.25 Å (C–O–Cd 98°)", "O4": "1 S at 1.44 Å", "S": "2 O at 1.44 Å (120° apart) and 2 C at 1.77 Å"}, "shortest_distances_of_other_pairs_Å": {"Cd–C": 2.74}, "lowest_mixture_of_other_formulas": [{"formula": "H2O", "space_group": "R-3", "share_of_atoms": 0.5, "formation_energy_eV_per_atom": -1.067, "structure_is_from": "the Materials Project"}, {"formula": "C", "share_of_atoms": 0.361}, {"formula": "CO2", "space_group": "Pa-3", "share_of_atoms": 0.083, "formation_energy_eV_per_atom": -1.384, "structure_is_from": "the Materials Project"}, {"formula": "CdS", "space_group": "P6_3mc", "share_of_atoms": 0.056, "formation_energy_eV_per_atom": -0.786, "structure_is_from": "the Materials Project"}], "energy_above_that_mixture_meV_per_atom": 198}, "measured": ["Measured at 298 K: a = 13.293 Å, b = 5.274 Å, c = 12.156 Å and β = 116.14° (Jiao, Acta Crystallographica E, 2010; COD 2227297). The relaxed volume is 5.5% smaller. In the measured cell, the relaxed fractional coordinates put every atom but H within 0.21 Å of its measured place, and every H within 0.55 Å. A measured place of H is often rough, above all where it was found with X-rays, which hardly see H and put it too near the atom that it is bonded to."], "notes_on_the_results": {"notes": ["DFT reaches this structure both by itself and after a learned potential has taken the relaxation's first steps. No distortion of lower symmetry was looked for, except any that an order of spins or orbitals brings, so the crystal may be unstable against one.", "Its volume ends 6% smaller than in the measured structure from which it began. The calculation leaves out thermal and zero-point expansion.", "The strongest bonds, judged by their lengths, form chains, and the shortest contact between those is H–O at 1.68 Å. Between atoms other than H it is O–O at 2.67 Å.", "The formation energy is relative to hcp Cd, H₂ molecules, graphite, O₂ molecules and orthorhombic S₈.", "No moments survive from a start with parallel spins.", "The band gap is direct, at the zone-boundary point k = (0, 0.5, 0). The valence bands are as high at the zone-boundary point k = (0.5, 0.5, 0), to within 0.01 eV. Here k is in the reciprocal axes of the conventional cell."]}, "run_times": {"relaxation_and_ground_state": ["The learned potential PET-MAD, first guess at the structure, which DFT may not use (72 atoms): 45 s on 4 vCPUs (AMD EPYC).", "r²SCAN+rVV10 single point, 2 runs (72 atoms, 16 k-points, spin-polarised): 20 to 23 s each on 16 vCPUs (AMD EPYC).", "r²SCAN+rVV10 relaxation, 4 runs (72 atoms): from 19 s (12 k-points, 5 steps) to 49 s (16 k-points, 12 steps) on 16 vCPUs (AMD EPYC), summing to 2.0 min.", "r²SCAN+rVV10 single point with band energies, 2 runs (72 atoms, 16 k-points): 16 s (bands at 11 k-points) and 28 s (bands at 48 k-points) on 16 vCPUs (AMD EPYC).", "Together these used 58 vCPU-minutes."]}}